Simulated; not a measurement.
{"formula": "Ra2MnF6", "space_group": "P-3m1", "property": "band gap", "method": {"name": "HSE06, without phonons or spin–orbit coupling, but for the values that name the coupling", "program": "dft"}, "notes": ["Whether the gap is direct is judged in the zone of the magnetic cell, which is twice as large as the crystal's primitive cell and folds its bands.", "Excitations within a partly filled d shell can absorb light far below this gap.", "That is with the moments along c, and is only an estimate, since a magnet's band edges may be other states in the two methods.", "The remaining notes are on the crystal's structure and ground state.", "Nearly all the compounds of Ra from which the hull is built are copies of like elements' compounds, so a missing competing phase is likelier than usual.", "r²SCAN+U can choose the wrong magnetic order, or give one to a crystal that really has none."], "caution": "The crystal's structure or ground state is in some doubt; see the notes after the results.", "values": {"band_gap_eV": 5.4, "gap_type": "direct", "least_direct_gap_eV": 5.4, "band_gap_with_spin_orbit_eV": 5.41, "sizes_of_the_largest_moments_within_atomic_spheres_μB": {"Mn": 4.26}}, "structure": {"cell": {"a": 6.025, "c": 4.596}, "sites": [["Ra", "2d", "1/3", "2/3", 0.2696], ["Mn", "1a", 0, 0, 0], ["F", "6i", 0.1742, 0.8258, 0.7656]], "relaxed_in": "r²SCAN+U (U = 1.7 eV on Mn)", "starting_structure": "a guess, made by putting other elements into another crystal's structure, with its cell estimated from like compounds, by learned potentials and a fit to DFT's volumes"}, "ground_state": {"method": "r²SCAN+U", "program": "dft", "energy_above_hull_meV_per_atom": 0, "band_gap_eV": 4.47, "band_gap_with_spin_orbit_eV": 4.48, "magnetic_order": "antiferromagnetic", "kind_of_order_is_decided_in_this_method": false}, "notes_on_the_results": {"notes": ["The gap with spin–orbit coupling is HSE06's, plus the 0.01 eV that the coupling adds to the gap in r²SCAN+U on this structure.", "The remaining notes are on the crystal's structure and ground state.", "The magnetic order is undecided, since the lowest states are too close to rank with confidence.", "The gap depends on the order: in r²SCAN+U and on the same k-points, another state, with a net moment of 5.0 μB per formula unit, has a gap that is 0.18 eV narrower."], "on_the_method": {"known_error": "We have no test on such salts of divalent manganese, and in our tests on ten ionic halides without moments, to which it gave 4 to 6 eV, HSE06 was 1.1 to 2.6 eV narrower than the measured band gap."}}, "run_times": {"this_property": ["HSE06 single point with band energies (18 atoms, 18 k-points, bands at 4 k-points, spin-polarised): 42 s on 32 vCPUs (Intel Xeon)."]}}